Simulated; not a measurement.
{"formula": "Sc5Cu2Ga5", "space_group": "C2/m", "property": "optical response and colour of a metal", "method": {"name": "r²SCAN", "program": "dft", "known_error": "In our tests on 21 metals, its reflectance near 633 nm missed the measured one by 4 percentage points in the median, but by 19 to 28 in copper, TiN and AuAl₂, and in an earlier test by 38 in VN."}, "notes": ["The spectrum is that of independent particles, without local fields or spin–orbit coupling. The free electrons' damping isn't calculated, but taken as 0.1 eV. The transitions between bands are smeared by 0.1 eV, and their lifetimes, which would smooth peaks and dips, are left out.", "A reflectance is a flat surface's at normal incidence, and the colour is that of its mirror reflection in daylight. They and ε are means over polarisations. The film is free-standing and has that mean ε, and the sunlight is AM1.5G. The sphere is far smaller than the wavelength, and a value for a range is a mean over photon energy. The dip is the lowest clear local minimum from 390 to 750 nm, and its place is only rough.", "The lowest plasmon is taken as the first energy at which ε₁ rises through zero with an ε₂ under 2, or under 5 if that zero is sharp. The strongest peak of energy loss can lie far higher. Over 8 eV ε₁ often grazes zero, so the plasmon can be many eV wide, and another zero could have counted. Its energy hasn't been tested against measurement."], "structure": {"cell": {"a": 14.48, "b": 4.229, "c": 8.74, "beta": 127.08}, "sites": [["Sc", "2a", 0, 0, 0], ["Sc", "4i", 0.1434, 0, 0.452], ["Sc", "4i", 0.1455, 0, 0.8352], ["Cu", "4i", 0.3396, 0, 0.8356], ["Ga", "2d", 0, 0.5, 0.5], ["Ga", "4i", 0.264, 0, 0.2643], ["Ga", "4i", 0.498, 0, 0.1994]], "relaxed_in": "r²SCAN", "starting_structure": "a calculated one from the Alexandria database"}, "values": {"unscreened_plasma_energy_of_free_electrons_eV": 3.08, "least_unscreened_plasma_energy_over_polarisations_eV": 2.77, "polarisation_of_plasmon_and_onset": "in the direction in which the crystal conducts best", "lowest_plasmon_eV": 14.32, "interband_onset_eV": null, "reflectance_percent": {"450 nm": 55, "550 nm": 54, "633 nm": 52, "650 nm": 51}, "permittivity_at_633_nm": {"ε1": 4.0, "ε2": 22}, "dip_in_reflectance": {"wavelength_nm": 670, "reflectance_percent": 51}, "interband_ε2": {"0.5 eV": 42, "0.75 eV": 32, "1 eV": 29, "1.25 eV": 28, "1.5 eV": 26, "2 eV": 22, "3 eV": 11, "5 eV": 11}, "colour_CIELAB": {"L*": 78, "a*": 0, "b*": 0, "C*": 1}, "sunlight_absorbed_by_an_opaque_piece_percent": 45, "daylight_through_a_10_nm_film_percent": 22, "width_of_hyperbolic_range_eV": 0.0, "absorption_of_a_small_sphere_in_water_um2_per_um3": {"400 to 700 nm": 15, "700 to 1350 nm": 5.1}, "mean_interband_ε2_from_800_to_2500_nm": 30}, "ground_state": {"method": "r²SCAN", "program": "dft", "energy_above_hull_meV_per_atom": 32, "magnetic_order": "none"}, "notes_on_the_results": {"notes": ["The free electrons' plasma energy is 3.08 eV (3.4 perpendicular to the bc plane, 3.0 along b and 2.8 along c). The plasmon is given for light polarised in the direction in which the crystal conducts best. That polarisation's ε₁ first rises through zero at 0.77 eV, but with an ε₂ of 39 that is too damped to count as a plasmon. The lowest zero that is sharp, or has little loss, is the plasmon at 14.32 eV.", "For light polarised in the direction in which the crystal conducts best, the ε₂ of the transitions between bands is already over 1 at 0.3 eV, the lowest energy that is looked at, so no onset is given. A clear window, in which it stays under 1 just above the plasmon, is looked for only where the plasmon lies under 5 eV.", "At 633 nm, by axis, ε is 0.06 + 23i nearly perpendicular to the bc plane, 4.7 + 27i at 7° from c and 7.1 + 16i along b. Depending on the polarisation, the reflectance runs from 44 to 56%, a contrast of 12 points.", "The absorption of a small sphere of it in water has no strong, clear peak between 0.5 and 5 eV, but rises to 50 μm² per μm³ by 5 eV. The sphere's plasmon needs ε₁ near −3.5 and a small ε₂.", "From 3.11 eV to 5.03 eV, ε₁ is negative for one polarisation and positive for another, and that is the widest of several such stretches. But to count as hyperbolic it has to be larger in size than ε₂ in both, and no such range is 0.05 eV wide. Within that stretch it comes nearest at 3.40 eV, where ε is −3.7 + 9.4i perpendicular to the bc plane and 2.9 + 11i along c."]}, "run_times": {"this_property": ["r²SCAN single point with independent-particle optics (12 atoms, 288 k-points, 144-point k-mesh for the optics, 168 bands, k·p interpolation between the k-points): 50 s on 16 vCPUs (AMD EPYC)."]}}